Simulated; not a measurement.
{"formula": "Y3CoSn", "space_group": "P2_1/m", "property": "Bader charges", "method": {"name": "r²SCAN, with Bader's analysis of the density", "program": "our DFT code", "known_error": "In our tests on over 100 crystals, our DFT code's and VASP's mean charges of an element differed by 0.01 e in the median, and by about 0.3 e at most, in perchlorates, where our DFT code's match a calculation with all the electrons."}, "notes": ["Sites are numbered by element in the order of the structure's list, and are given only where an element's atoms differ by 0.05 e or more.", "A Bader charge is not an oxidation state: in a salt it's usually smaller, and in an alloy it also counts how the atoms share the space.", "Our own script averages the atoms' charges, and gives any maximum of the density on a bond between two like atoms of a non-metal or metalloid to those atoms.", "Electrons between the atoms, as in an electride, count as an atom's unless the density has a maximum there.", "The values leave out spin–orbit coupling.", "The remaining notes are on the crystal's structure and ground state.", "r²SCAN puts the magnetic metals Cr, Fe and Co too low in energy beside many of their compounds, so one that has been made can seem unstable, most of all where that element is among its competing phases.", "r²SCAN can give a metal moments that are too large, or that the real one lacks, and can choose the wrong order."], "structure": {"cell": {"a": 8.106, "b": 4.409, "c": 8.178, "beta": 117.95}, "sites": [["Y", "2e", 0.0621, 0.25, 0.2145], ["Y", "2e", 0.3094, 0.25, 0.8876], ["Y", "2e", 0.6499, 0.25, 0.4231], ["Co", "2e", 0.0277, 0.25, 0.5347], ["Sn", "2e", 0.668, 0.25, 0.821]], "relaxed_in": "r²SCAN", "starting_structure": "a calculated one from the Alexandria database"}, "values": {"mean_charges_e": {"Y": 1.36, "Co": -1.55, "Sn": -2.54}, "charges_of_unlike_sites_e": {"Y1": 1.44, "Y2": 1.24, "Y3": 1.42}, "mean_basin_volumes_Å3": {"Y": 19.6, "Co": 24.9, "Sn": 45.4}}, "ground_state": {"method": "r²SCAN", "program": "our DFT code", "energy_above_hull_meV_per_atom": 43, "magnetic_order": "ferromagnetic"}, "run_times": {"this_property": ["Our DFT code, r²SCAN single point with Bader charges (10 atoms, 336 k-points, spin-polarised): 66 s on 16 vCPUs (AMD EPYC)."]}}